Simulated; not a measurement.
{"formula": "Na2PbTcF8", "space_group": "P2/m", "property": "band gap", "method": {"name": "HSE06, without phonons or spin–orbit coupling", "program": "dft", "known_error": "In our one test on a magnet of a 4d or 5d metal HSE06's gap was about 2 eV wider than the measured one, and in 44 magnetic insulators of 3d metals it missed by 0.7 eV on average."}, "notes": ["Whether the gap is direct is judged in the zone of the magnetic cell, which is twice as large as the crystal's primitive cell and folds its bands.", "Excitations within a partly filled d shell can absorb light far below this gap.", "Spin–orbit coupling, which is left out, may change this gap.", "The remaining notes are on the crystal's structure and ground state.", "r²SCAN can choose the wrong magnetic order, or give one to a crystal that really has none."], "caution": "The crystal's structure or ground state is in some doubt; see the notes after the results.", "structure": {"cell": {"a": 4.36, "b": 7.43, "c": 5.383, "beta": 92.2}, "sites": [["Na", "2i", 0, 0.2499, 0], ["Pb", "1g", 0.5, 0, 0.5], ["Tc", "1h", 0.5, 0.5, 0.5], ["F", "2m", 0.033, 0, 0.2476], ["F", "2n", 0.1436, 0.5, 0.2741], ["F", "4o", 0.3726, 0.3037, 0.7147]], "relaxed_in": "r²SCAN", "starting_structure": "a calculated one from the Alexandria database"}, "values": {"band_gap_eV": 3.83, "gap_type": "indirect, but nearly direct", "least_direct_gap_eV": 3.85, "band_gap_with_spin_orbit_eV": null}, "ground_state": {"method": "r²SCAN", "program": "dft", "energy_above_hull_meV_per_atom": 75, "band_gap_eV": 2.64, "band_gap_with_spin_orbit_eV": 2.59, "magnetic_order": "antiferromagnetic"}, "notes_on_the_results": {"notes": ["HSE06 with spin–orbit coupling isn't set up here for magnets. The change that the coupling makes in r²SCAN would leave a gap of 3.79 eV, but what it does to this partly filled shell there needn't hold in HSE06.", "The remaining notes are on the crystal's structure and ground state.", "The crystal's relaxation moved far from the starting structure."]}, "run_times": {"this_property": ["HSE06 single point with band energies (24 atoms, 3×3×3 k-mesh, bands at 5 k-points, spin-polarised): 53 s on 16 vCPUs (Intel Xeon)."]}}